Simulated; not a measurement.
{"material": "GaTe on BiTeI", "family": "stacked monolayers of unlike semiconductors", "design": {"first": "BiTeI", "second": "GaTe"}, "what": "The band offsets of one monolayer on another. The barrier for an electron is the second sheet's conduction edge less the first's, and for a hole the first's valence edge less the second's. Where a sheet's two faces are of different elements, the one named last faces the other sheet. A polar sheet's free structure may be given either way up. No sheet's stability was tested. Structures are Cartesian, in Å.", "method": "The programs are VASP 6.6.1 (our patched build r9) and our DFT code, both without spin polarisation. Each free sheet is relaxed in r²SCAN+rVV10 in VASP, within its structure type, after a rough relaxation in PBEsol. Its band edges against the vacuum are from HSE06 in VASP, plus a shift by spin–orbit coupling. Its r²SCAN edges, which are given for comparison, are also VASP's, without the coupling. For BiTeI, the spin–orbit shift is the difference between HSE06's bands with and without the coupling, in our DFT code. That sheet's bands are then interpolated onto a finer k-mesh, with the help of r²SCAN's bands with the coupling, also from our DFT code. The rise in the vacuum level across BiTeI is from HSE06 in VASP, plus what the coupling adds to it in our DFT code's HSE06. For GaTe, the spin–orbit shift is from r²SCAN in VASP. A slightly strained common cell gives the spacing, the binding and the dipole that joining makes, which is added to the offsets. The stack is relaxed in r²SCAN+rVV10 in VASP, with no dipole correction, and then in our DFT code, with a dipole correction, to forces of 0.03 eV/Å. Its binding and dipole are from single points in r²SCAN+rVV10 in our DFT code, with a dipole correction and without spin–orbit coupling. The common cell stands for a twisted or incommensurate stack, on which the spacing and binding depend. The sheets' mixing of states and screening of each other are left out, as are excitons, and an alloy is one ordered cell. The check against measurements used only VASP, with spin–orbit shifts from r²SCAN, so the steps in our DFT code are untested against measurement.", "check_against_measurements": {"summary": "No barrier for electrons was scored against a measurement in this family. Five between dichalcogenides of Mo, W or Pt were missed by 0.07 eV on average (Baranowski 2017, Li 2021, Catanzaro 2023, Zhao 2024, Zhang 2025). The one that was found for another sheet, from MoS₂ into BN, is converted from two measurements for holes that disagree (Xing 2020, Huberich 2026), and the calculation is 1.3 eV under their mean. The barrier for holes failed its check, mostly through doubtful measurements that it missed by up to 2.8 eV, as from WSe₂ into SnS₂ (Zribi 2019). It was 0.4 to 0.5 eV too small into BN from three dichalcogenides (Ulstrup 2019, Sushko 2020, Magorrian 2022), and 0.4 too large from MoSe₂ into PbI₂ (Xiao 2020). From WS₂ into GaS it is 0.97 eV, against 0.58 for stoichiometric GaS and 0.92 for a sulphur-poor film (Lu 2021). The least change below is a guess from those misses. No binding energy was checked.", "properties": {"barrier for electrons": {"bar": "unchecked", "least_change_taken_as_resolved": "0.6 eV"}}, "failed": {"barrier for holes": "an error in a change of 1.12 eV, against a bar of 0.35 and 1.07 for predicting no change, mostly through three doubtful measurements among nine"}}, "first": {"name": "BiTeI", "formula": "BiTeI", "structure_type": "octahedra, like CdI₂", "edges_against_the_facing_vacuum_eV": {"r2SCAN": {"valence": -6.195, "conduction": -4.311}, "HSE06": {"valence": -6.44, "conduction": -4.316}, "HSE06_with_spin_orbit_shift": {"valence": -6.296, "conduction": -5.323}}, "edges_in_this_cell's_zone": ["0.24 Å⁻¹ from Γ", "0.07 Å⁻¹ from Γ"], "gap_eV": 0.974, "least_direct_gap_eV": 1.144, "vacuum_rise_from_far_to_facing_side_eV": 0.572, "before_relaxing": {"symbols": ["I", "Bi", "Te"], "cell": [[4.3043, 0.0, 0.0], [-2.15215, 3.727633, 0.0], [0.0, 0.0, 17.378938]], "positions": [[0.0, 2.485089, 7.0], [0.0, 0.0, 8.698362], [2.15215, 1.242544, 10.378938]]}, "relaxed": {"symbols": ["I", "Bi", "Te"], "cell": [[4.355657, 0.0, 0.0], [-2.177829, 3.77211, 0.0], [0.0, 0.0, 17.788384]], "positions": [[-0.0, 2.51474, 7.0], [-0.0, 0.0, 9.077752], [2.177829, 1.25737, 10.788384]]}}, "second": {"name": "GaTe", "formula": "GaTe", "structure_type": "like GaSe, with pairs of bonded cations", "edges_against_the_facing_vacuum_eV": {"r2SCAN": {"valence": -5.518, "conduction": -3.681}, "HSE06": {"valence": -5.756, "conduction": -3.521}, "HSE06_with_spin_orbit_shift": {"valence": -5.625, "conduction": -3.519}}, "edges_in_this_cell's_zone": ["0.13 Å⁻¹ from Γ", "M"], "gap_eV": 2.105, "least_direct_gap_eV": 2.52, "vacuum_rise_from_far_to_facing_side_eV": -0.0, "before_relaxing": {"symbols": ["Te", "Ga", "Ga", "Te"], "cell": [[4.004, 0.0, 0.0], [-2.002, 3.467566, 0.0], [0.0, 0.0, 18.819911]], "positions": [[0.0, 2.31171, 7.0], [0.0, 0.0, 8.189956], [0.0, 0.0, 10.629956], [0.0, 2.31171, 11.819911]]}, "relaxed": {"symbols": ["Te", "Ga", "Ga", "Te"], "cell": [[4.06497, 0.0, 0.0], [-2.032485, 3.520367, 0.0], [0.0, 0.0, 18.949462]], "positions": [[-0.0, 2.346911, 7.0], [-0.0, 0.0, 8.26209], [-0.0, 0.0, 10.687373], [-0.0, 2.346911, 11.949462]]}}, "alignment": "type II, with electrons in BiTeI and holes in GaTe, 0.33 eV apart", "barriers_from_first_into_second_eV": {"electron": 1.771, "hole": -0.64}, "stack": {"principal_strains": [[-0.0142, -0.0142], [0.0148, 0.0148]], "spacing_A": 3.746, "rigid_binding_meV_per_A2": 11.05, "rise_of_second_sheet_by_the_dipole_eV": -0.032, "before_relaxing": {"symbols": ["I", "Bi", "Te", "I", "Bi", "Te", "I", "Bi", "Te", "I", "Bi", "Te", "I", "Bi", "Te", "I", "Bi", "Te", "I", "Bi", "Te", "I", "Bi", "Te", "I", "Bi", "Te", "I", "Bi", "Te", "I", "Bi", "Te", "I", "Bi", "Te", "Te", "Ga", "Ga", "Te", "Te", "Ga", "Ga", "Te", "Te", "Ga", "Ga", "Te", "Te", "Ga", "Ga", "Te", "Te", "Ga", "Ga", "Te", "Te", "Ga", "Ga", "Te", "Te", "Ga", "Ga", "Te", "Te", "Ga", "Ga", "Te", "Te", "Ga", "Ga", "Te", "Te", "Ga", "Ga", "Te", "Te", "Ga", "Ga", "Te", "Te", "Ga", "Ga", "Te", "Te", "Ga", "Ga", "Te"], "cell": [[14.874017, 0.0, 0.0], [-7.437008, 12.881276, 0.0], [0.0, 0.0, 26.364846]], "positions": [[-1.239501, 10.734396, 10.788384], [-3.718504, 10.734397, 8.710632], [-2.479003, 8.587517, 7.0], [-1.239501, 6.440638, 10.788384], [-3.718504, 6.440638, 8.710632], [-2.479003, 4.293758, 7.0], [2.479003, 8.587517, 10.788384], [0.0, 8.587517, 8.710632], [1.239502, 6.440637, 7.0], [6.197507, 10.734396, 10.788384], [3.718505, 10.734397, 8.710632], [4.958006, 8.587517, 7.0], [2.479003, 4.293758, 10.788384], [0.0, 4.293759, 8.710632], [1.239501, 2.146879, 7.0], [6.197507, 6.440638, 10.788384], [3.718504, 6.440638, 8.710632], [4.958006, 4.293758, 7.0], [-4.958005, 8.587517, 10.788384], [7.437009, 8.587517, 8.710632], [8.67651, 6.440637, 7.0], [2.479003, -0.0, 10.788384], [0.0, 0.0, 8.710632], [-6.197507, 10.734396, 7.0], [6.197507, 2.146879, 10.788384], [3.718504, 2.146879, 8.710632], [4.958006, -1e-06, 7.0], [9.916011, 4.293758, 10.788384], [7.437009, 4.293759, 8.710632], [8.67651, 2.146879, 7.0], [9.916011, -0.0, 10.788384], [7.437008, 0.0, 8.710632], [1.239502, 10.734396, 7.0], [-1.239501, 2.146879, 10.788384], [11.155513, 2.146879, 8.710632], [12.395014, -1e-06, 7.0], [10.607397, 1.491157, 19.364846], [12.323629, 3.142602, 18.102756], [12.323629, 3.142602, 15.677473], [10.607397, 1.491157, 14.415384], [7.747009, 4.463759, 19.364846], [9.463241, 6.115204, 18.102756], [9.463241, 6.115204, 15.677473], [7.747009, 4.463759, 14.415384], [6.602854, 0.500289, 19.364846], [8.319086, 2.151735, 18.102756], [8.319086, 2.151735, 15.677473], [6.602854, 0.500289, 14.415384], [4.886621, 7.436361, 19.364846], [6.602854, 9.087806, 18.102756], [6.602854, 9.087806, 15.677473], [4.886621, 7.436361, 14.415384], [3.742466, 3.472891, 19.364846], [5.458698, 5.124337, 18.102756], [5.458698, 5.124337, 15.677473], [3.742466, 3.472891, 14.415384], [-4.838698, 12.390698, 19.364846], [4.314543, 1.160867, 18.102756], [4.314543, 1.160867, 15.677473], [-4.838698, 12.390698, 14.415384], [2.026233, 10.408963, 19.364846], [3.742466, 12.060408, 18.102756], [3.742466, 12.060408, 15.677473], [2.026233, 10.408963, 14.415384], [0.882078, 6.445494, 19.364846], [2.598311, 8.096939, 18.102756], [2.598311, 8.096939, 15.677473], [0.882078, 6.445494, 14.415384], [-0.262077, 2.482024, 19.364846], [1.454155, 4.133469, 18.102756], [1.454155, 4.133469, 15.677473], [-0.262077, 2.482024, 14.415384], [6.030776, 11.39983, 19.364846], [0.31, 0.17, 18.102756], [0.31, 0.17, 15.677473], [6.030776, 11.39983, 14.415384], [-1.97831, 9.418096, 19.364846], [-0.262077, 11.069541, 18.102756], [-0.262077, 11.069541, 15.677473], [-1.97831, 9.418096, 14.415384], [11.751552, 5.454626, 19.364846], [-1.406233, 7.106072, 18.102756], [-1.406233, 7.106072, 15.677473], [11.751552, 5.454626, 14.415384], [8.891164, 8.427228, 19.364846], [-4.26662, 10.078674, 18.102756], [-4.26662, 10.078674, 15.677473], [8.891164, 8.427228, 14.415384]]}, "relaxed": {"symbols": ["I", "Bi", "Te", "I", "Bi", "Te", "I", "Bi", "Te", "I", "Bi", "Te", "I", "Bi", "Te", "I", "Bi", "Te", "I", "Bi", "Te", "I", "Bi", "Te", "I", "Bi", "Te", "I", "Bi", "Te", "I", "Bi", "Te", "I", "Bi", "Te", "Te", "Ga", "Ga", "Te", "Te", "Ga", "Ga", "Te", "Te", "Ga", "Ga", "Te", "Te", "Ga", "Ga", "Te", "Te", "Ga", "Ga", "Te", "Te", "Ga", "Ga", "Te", "Te", "Ga", "Ga", "Te", "Te", "Ga", "Ga", "Te", "Te", "Ga", "Ga", "Te", "Te", "Ga", "Ga", "Te", "Te", "Ga", "Ga", "Te", "Te", "Ga", "Ga", "Te", "Te", "Ga", "Ga", "Te"], "cell": [[14.874017, 0.0, 0.0], [-7.437008, 12.881276, 0.0], [0.0, 0.0, 26.590138]], "positions": [[-1.249895, 10.774054, 10.917892], [-3.712879, 10.742967, 8.770677], [-2.45399, 8.573697, 7.078229], [-1.248081, 6.434276, 10.944531], [-3.712256, 6.431299, 8.809601], [12.392524, 4.28246, 7.066016], [2.495386, 8.577329, 10.947916], [-0.000229, 8.589195, 8.848921], [1.23959, 6.450483, 7.104119], [6.224129, 10.711889, 10.856292], [3.713489, 10.725806, 8.805053], [4.951983, 8.575353, 7.068204], [2.455046, 4.294603, 10.918734], [-0.009542, 4.290821, 8.815845], [1.23172, 2.172642, 7.044569], [6.238116, 6.442708, 10.912975], [3.725148, 6.441306, 8.830874], [4.965295, 4.321155, 7.061562], [-4.925263, 8.606159, 10.878388], [7.452094, 8.57944, 8.769321], [8.701802, 6.422735, 7.048004], [2.458083, 0.022465, 10.84418], [-0.007047, -0.004075, 8.742659], [8.68859, 10.724777, 7.024365], [6.17823, 2.176949, 10.911734], [3.715326, 2.162905, 8.779545], [-2.473611, 12.903625, 7.046111], [9.920797, 4.276144, 10.922322], [7.443874, 4.294943, 8.798466], [8.662749, 2.146059, 7.048507], [9.902168, -0.02084, 10.914272], [7.429206, 0.010969, 8.805812], [1.220956, 10.725841, 7.087429], [-1.270262, 2.105464, 10.87726], [11.141275, 2.135641, 8.789668], [4.924806, 12.865069, 7.041173], [10.603501, 1.504939, 19.536497], [12.329481, 3.14917, 18.307902], [12.332531, 3.152481, 15.87703], [10.619903, 1.506664, 14.635019], [7.744295, 4.45897, 19.529483], [9.461474, 6.108429, 18.299832], [9.458566, 6.101647, 15.867543], [7.740813, 4.464263, 14.614446], [6.617637, 0.495957, 19.537956], [8.318586, 2.152385, 18.288412], [8.317778, 2.153724, 15.85401], [6.604401, 0.482764, 14.633635], [4.873069, 7.430841, 19.543819], [6.590626, 9.090005, 18.330417], [6.581484, 9.091847, 15.903465], [4.875357, 7.452279, 14.64001], [3.754079, 3.475513, 19.542409], [5.460141, 5.129557, 18.296849], [5.46362, 5.132943, 15.864052], [3.758475, 3.459644, 14.6478], [-4.827032, 12.386044, 19.560332], [4.32455, 1.157523, 18.321517], [4.332947, 1.154832, 15.893065], [-4.837226, 12.373297, 14.703258], [2.021673, 10.4092, 19.543165], [3.73194, 12.068808, 18.316511], [3.722976, 12.077639, 15.887141], [2.021482, 10.421248, 14.633467], [0.884274, 6.450718, 19.544085], [2.592112, 8.102263, 18.301711], [2.588237, 8.107245, 15.869583], [0.891478, 6.444687, 14.624563], [-0.257424, 2.500675, 19.552693], [1.46706, 4.142576, 18.313886], [1.478581, 4.147754, 15.884], [-0.234889, 2.486253, 14.674792], [6.018235, 11.405312, 19.55792], [0.313715, 0.175777, 18.349214], [0.316661, 0.180173, 15.925438], [6.029116, 11.42221, 14.695923], [-1.969799, 9.406061, 19.547262], [-0.264875, 11.061449, 18.304177], [-0.269093, 11.05688, 15.872601], [-1.99261, 9.399223, 14.648166], [-3.124238, 5.458537, 19.537828], [-1.401088, 7.098732, 18.301547], [-1.398964, 7.091184, 15.869392], [-3.122013, 5.454336, 14.628173], [8.881777, 8.412508, 19.549912], [-4.266667, 10.064863, 18.335353], [-4.26837, 10.05311, 15.909227], [8.865683, 8.428361, 14.674027]]}}, "run_times": ["HSE06 bands of a free sheet in our DFT code, on 12×12 k-points (3 atoms): 35 s on 16 vCPUs (Intel Xeon).", "HSE06 bands of a free sheet with spin–orbit coupling in our DFT code, on 12×12 k-points (3 atoms): 598 s on 16 vCPUs (Intel Xeon).", "r²SCAN bands of a free sheet with spin–orbit coupling in our DFT code, on 24×24 k-points (3 atoms): 79 s on 16 vCPUs (Intel Xeon).", "relaxation in r²SCAN+rVV10, in our DFT code (88 atoms): 85 s on 16 vCPUs (AMD EPYC).", "single point in r²SCAN+rVV10, in our DFT code, 3 runs (36 to 88 atoms): 22 to 53 s each on 16 vCPUs (AMD EPYC)."]}